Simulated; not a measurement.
{"material": "amorphous La₀.₇Al₀.₃O₁.₅ on SiGe", "family": "amorphous insulators on silicon, germanium and other cubic channels", "design": {"channel": "SiGe", "host": "La", "guest": "Al", "share": 0.3, "nitrogen": 0}, "what": "one periodic stack of amorphous La₀.₇Al₀.₃O₁.₅ and SiGe(001), with two interfaces", "formula": "Al14La32Ge44O85Si44", "method": "A stack is periodic, with two abrupt interfaces on SiGe(001), and has no native oxide, interlayer, hydrogen or fixed charge. The insulator has just enough extra anions to take the electrons of the faces' cut bonds. The channel is an unstrained, ordered cell of eight atoms, and not a random alloy. The insulator was melted and quenched between the faces by the learned potential PET-MAD, with every mass set to 25 u, under restraints that keep the channel whole, its back bonds free of anions, the anions apart and the film unpolarised. Then r²SCAN relaxed it for up to about eight steps at one k-point, with the channel's inner planes held, and lined up the two sides by the potentials at their atoms. The insulator's edges are medians over 6 cells of the glass alone, which PET-MAD quenched and r²SCAN relaxed. They are from PBE0 with 1/ε∞ of exact exchange, in one snapshot of PET-MAD's zero-point and 300 K vibrations. The channel's edges are HSE06's at r²SCAN's lattice, with the valence edge raised as spin–orbit coupling raises r²SCAN's. The code is our DFT code, but for the channel's lattice and spin–orbit shift and the glass's ε∞, which are VASP's.", "check_against_measurements": {"summary": "This method failed its check, against internal photoemission from one group on 12 channels and photoemission from seven groups on silicon. Between channels, a change in the insulator's conduction edge over the channel's valence edge was 0.68 eV off (root mean square), where 0.5 was allowed and predicting no change gives 0.70. A change of insulator was 0.69 eV off for electrons, against 0.64, and 0.87 for holes, against 0.92. Without silica, both were about twice as far off as predicting no change. Against internal photoemission, the conduction edges of insulators other than silica lay 0.5 eV too low on silicon, on average, and 0.5 eV too high on germanium. Barriers for holes were 0.7 eV too high on average, and Al₂O₃'s and HfO₂'s on silicon 0.9 to 2.3 eV too high. Nine of the alloy channels weren't compared, SiGe among them. The channel's gap, which the barrier for electrons subtracts, is unchecked, as are the density, the permittivity and the bonds.", "properties": {}}, "caveats": ["The potential feels no long-range field, and it sets where the ions near the interface end up, and so the interface's dipole. Melting eight pairs again in r²SCAN moved their mean barriers by up to 0.7 eV, and the standard errors leave that out.", "A stack has a gap if r²SCAN gives it over 0.3 eV at its one k-point. The others are averaged in, and the mean is unsound if they are the majority.", "By our own rule, a cell is partly crystallised if its cations' strongest Bragg peak is over half a perfect crystal's. Glassy ones have 0.15 to 0.4 of it, and some lie between.", "The hybrid's gaps of these glasses can miss those of real films by about 2 eV either way. Silica's is 9.9 eV against a measured 8.9 (Afanas'ev and Stesmans, 2000)."], "this_stack": {"electron_barrier_ev": 2.636, "hole_barrier_ev": 1.991, "r2scan_gap_at_one_k_point_ev": 1.06}, "mean_of_all_stacks": {"electron_barrier_ev": 2.36, "hole_barrier_ev": 2.265, "percent_with_a_gap": 100.0}, "partly_crystallised": false, "strongest_bragg_peak_of_the_cations": 0.191, "mean_atom_of_the_channel_faces": {"bonds_to_insulator_anions": 2.0, "bonds_to_insulator_cations": 0.0, "bonds_along_the_face": 0.0, "share_with_under_four_bonds": 0.0}, "largest_force_left_ev_angstrom": 0.087, "quench_ps": 14.1, "structure_from_learned_potential": {"lattice_angstrom": [[11.106, 0.0, 0.0], [0.0, 11.106, 0.0], [0.0, 0.0, 32.111]], "sites_fractional": [["Si", 0.9883, 0.9635, 0.4352], ["Ge", 0.2709, 0.2566, 0.4321], ["Si", 0.0246, 0.5114, 0.4302], ["Ge", 0.2344, 0.7268, 0.4275], ["Si", 0.5261, 0.0121, 0.4349], ["Ge", 0.7309, 0.2273, 0.4345], ["Si", 0.4826, 0.4692, 0.4321], ["Ge", 0.7684, 0.7538, 0.4331], ["Si", 0.1241, 0.367, 0.3897], ["Ge", 0.3877, 0.1171, 0.3901], ["Si", 0.1179, 0.8695, 0.3873], ["Ge", 0.385, 0.6151, 0.3879], ["Si", 0.6202, 0.3645, 0.3899], ["Ge", 0.884, 0.1158, 0.394], ["Si", 0.6258, 0.873, 0.3909], ["Ge", 0.8832, 0.618, 0.3882], ["Si", 0.0001, 0.2445, 0.3478], ["Ge", 0.2473, 0.0, 0.3472], ["Si", 0.0006, 0.7464, 0.3443], ["Ge", 0.2457, 0.4968, 0.3457], ["Si", 0.5011, 0.2466, 0.3452], ["Ge", 0.7496, 0.0006, 0.3474], ["Si", 0.5047, 0.7497, 0.3469], ["Ge", 0.7441, 0.4967, 0.3473], ["Si", 0.1223, 0.125, 0.3026], ["Ge", 0.3778, 0.375, 0.3026], ["Si", 0.1223, 0.625, 0.3026], ["Ge", 0.3778, 0.875, 0.3026], ["Si", 0.6223, 0.125, 0.3026], ["Ge", 0.8778, 0.375, 0.3026], ["Si", 0.6223, 0.625, 0.3026], ["Ge", 0.8778, 0.875, 0.3026], ["Si", 0.0027, 0.0, 0.2594], ["Ge", 0.2472, 0.25, 0.2594], ["Si", 0.0027, 0.5, 0.2594], ["Ge", 0.2472, 0.75, 0.2594], ["Si", 0.5027, 0.0, 0.2594], ["Ge", 0.7472, 0.25, 0.2594], ["Si", 0.5027, 0.5, 0.2594], ["Ge", 0.7472, 0.75, 0.2594], ["Si", 0.1223, 0.375, 0.2162], ["Ge", 0.3778, 0.125, 0.2162], ["Si", 0.1223, 0.875, 0.2162], ["Ge", 0.3778, 0.625, 0.2162], ["Si", 0.6223, 0.375, 0.2162], ["Ge", 0.8778, 0.125, 0.2162], ["Si", 0.6223, 0.875, 0.2162], ["Ge", 0.8778, 0.625, 0.2162], ["Si", 0.0027, 0.25, 0.1729], ["Ge", 0.2472, 0.0, 0.1729], ["Si", 0.0027, 0.75, 0.1729], ["Ge", 0.2472, 0.5, 0.1729], ["Si", 0.5027, 0.25, 0.1729], ["Ge", 0.7472, 0.0, 0.1729], ["Si", 0.5027, 0.75, 0.1729], ["Ge", 0.7472, 0.5, 0.1729], ["Si", 0.1223, 0.125, 0.1297], ["Ge", 0.3778, 0.375, 0.1297], ["Si", 0.1223, 0.625, 0.1297], ["Ge", 0.3778, 0.875, 0.1297], ["Si", 0.6223, 0.125, 0.1297], ["Ge", 0.8778, 0.375, 0.1297], ["Si", 0.6223, 0.625, 0.1297], ["Ge", 0.8778, 0.875, 0.1297], ["Si", 0.0008, 0.0033, 0.087], ["Ge", 0.2502, 0.253, 0.086], ["Si", 0.0036, 0.4982, 0.0878], ["Ge", 0.2485, 0.7536, 0.0847], ["Si", 0.5023, 0.0019, 0.0857], ["Ge", 0.7459, 0.254, 0.088], ["Si", 0.4952, 0.5048, 0.0863], ["Ge", 0.7469, 0.7534, 0.0865], ["Si", 0.1281, 0.3843, 0.0436], ["Ge", 0.3864, 0.1347, 0.0426], ["Si", 0.1236, 0.8861, 0.0431], ["Ge", 0.3844, 0.6355, 0.0393], ["Si", 0.612, 0.3726, 0.0466], ["Ge", 0.8836, 0.1389, 0.0457], ["Si", 0.6296, 0.8857, 0.0422], ["Ge", 0.88, 0.6234, 0.0467], ["Si", 0.0267, 0.2412, 0.004], ["Ge", 0.2391, 0.0333, 0.9999], ["Si", 0.0123, 0.7421, 0.0071], ["Ge", 0.2243, 0.5356, 0.9974], ["Si", 0.5207, 0.2432, 0.9977], ["Ge", 0.7386, 0.0414, 0.0011], ["Si", 0.5334, 0.7453, 0.999], ["Ge", 0.7233, 0.5153, 0.008], ["O", 0.1953, 0.1029, 0.8691], ["O", 0.6218, 0.5672, 0.876], ["O", 0.3778, 0.6732, 0.8318], ["La", 0.967, 0.0267, 0.5459], ["La", 0.2867, 0.9602, 0.7092], ["Al", 0.0279, 0.8123, 0.8752], ["La", 0.832, 0.9442, 0.8124], ["O", 0.5192, 0.5289, 0.4763], ["O", 0.8611, 0.6204, 0.7008], ["O", 0.2877, 0.6287, 0.6368], ["La", 0.5191, 0.2592, 0.6858], ["Al", 0.9289, 0.9208, 0.9373], ["O", 0.9942, 0.8042, 0.6484], ["Al", 0.2261, 0.9802, 0.9023], ["O", 0.0054, 0.2447, 0.5177], ["O", 0.25, 0.5077, 0.778], ["O", 0.6156, 0.1271, 0.6403], ["La", 0.6359, 0.5344, 0.5388], ["Al", 0.4878, 0.176, 0.8313], ["O", 0.7802, 0.065, 0.5284], ["O", 0.1032, 0.1615, 0.7891], ["O", 0.8325, 0.5165, 0.625], ["O", 0.429, 0.4097, 0.73], ["O", 0.8253, 0.3276, 0.8909], ["O", 0.2006, 0.9793, 0.6392], ["La", 0.4038, 0.0445, 0.6111], ["O", 0.5952, 0.7893, 0.8694], ["O", 0.9022, 0.4102, 0.8011], ["O", 0.4639, 0.3208, 0.9606], ["O", 0.6808, 0.7986, 0.7922], ["O", 0.4323, 0.8876, 0.6593], ["O", 0.5499, 0.0301, 0.8317], ["La", 0.9735, 0.7858, 0.7192], ["O", 0.7642, 0.3029, 0.4813], ["Al", 0.0084, 0.1214, 0.7451], ["Al", 0.9009, 0.3518, 0.503], ["O", 0.1241, 0.1437, 0.9865], ["O", 0.4253, 0.5588, 0.5607], ["La", 0.468, 0.7251, 0.6128], ["La", 0.3067, 0.5939, 0.7099], ["O", 0.1189, 0.6572, 0.9893], ["O", 0.0342, 0.3754, 0.6177], ["La", 0.96, 0.7105, 0.5156], ["La", 0.4473, 0.4858, 0.8005], ["O", 0.5545, 0.0452, 0.5623], ["Al", 0.862, 0.5623, 0.8024], ["O", 0.0327, 0.8635, 0.8251], ["O", 0.1238, 0.6117, 0.4475], ["O", 0.344, 0.8903, 0.8818], ["La", 0.4208, 0.6546, 0.8977], ["La", 0.097, 0.1545, 0.6358], ["Al", 0.6748, 0.6782, 0.8324], ["O", 0.8549, 0.8365, 0.557], ["O", 0.9248, 0.7969, 0.9714], ["O", 0.3167, 0.2492, 0.6356], ["O", 0.411, 0.443, 0.8765], ["La", 0.3115, 0.5447, 0.5059], ["O", 0.1118, 0.6778, 0.8807], ["O", 0.2345, 0.5105, 0.9421], ["O", 0.245, 0.1924, 0.4812], ["La", 0.9431, 0.4357, 0.689], ["La", 0.7002, 0.1915, 0.5789], ["O", 0.4714, 0.9464, 0.475], ["O", 0.3473, 0.8674, 0.571], ["La", 0.2461, 0.2924, 0.7401], ["O", 0.6183, 0.1402, 0.9801], ["O", 0.216, 0.3872, 0.5405], ["O", 0.6537, 0.1473, 0.7295], ["La", 0.2966, 0.2986, 0.9054], ["O", 0.7538, 0.8461, 0.6855], ["La", 0.248, 0.4286, 0.6129], ["O", 0.7474, 0.4557, 0.9566], ["La", 0.7739, 0.0546, 0.6829], ["La", 0.6606, 0.6803, 0.724], ["Al", 0.8827, 0.3977, 0.9345], ["O", 0.3004, 0.0271, 0.9486], ["O", 0.3764, 0.1429, 0.718], ["O", 0.9633, 0.4699, 0.4732], ["O", 0.6216, 0.3947, 0.6008], ["O", 0.7123, 0.3917, 0.6894], ["O", 0.8406, 0.1462, 0.8135], ["La", 0.7793, 0.6656, 0.917], ["La", 0.7414, 0.2895, 0.7693], ["O", 0.4625, 0.6892, 0.7495], ["La", 0.1596, 0.7893, 0.6077], ["O", 0.1223, 0.4021, 0.8792], ["O", 0.974, 0.6448, 0.7772], ["O", 0.1845, 0.7593, 0.7307], ["O", 0.625, 0.1118, 0.451], ["Al", 0.2313, 0.0928, 0.8145], ["O", 0.0635, 0.0025, 0.4752], ["O", 0.4751, 0.1837, 0.8875], ["O", 0.64, 0.7191, 0.5702], ["O", 0.8303, 0.6526, 0.8477], ["O", 0.1253, 0.1139, 0.7076], ["O", 0.1813, 0.1199, 0.5604], ["O", 0.7426, 0.7012, 0.4846], ["O", 0.8911, 0.1095, 0.6159], ["O", 0.8119, 0.0136, 0.9528], ["La", 0.5211, 0.9756, 0.9054], ["O", 0.0806, 0.9197, 0.9157], ["O", 0.9169, 0.2367, 0.7238], ["O", 0.1635, 0.4329, 0.6918], ["O", 0.2859, 0.9634, 0.7892], ["O", 0.8488, 0.4317, 0.5467], ["O", 0.2819, 0.7542, 0.4791], ["O", 0.922, 0.987, 0.7459], ["Al", 0.1625, 0.2437, 0.5255], ["O", 0.6344, 0.6411, 0.9855], ["La", 0.464, 0.8547, 0.8042], ["La", 0.9835, 0.2707, 0.8449], ["Al", 0.6855, 0.4729, 0.643], ["La", 0.657, 0.9042, 0.5245], ["O", 0.6147, 0.6132, 0.6541], ["Al", 0.1038, 0.5373, 0.907], ["La", 0.6119, 0.3582, 0.8943], ["O", 0.0209, 0.6092, 0.5758], ["O", 0.4868, 0.8011, 0.9559], ["O", 0.877, 0.8491, 0.8918], ["O", 0.3425, 0.2108, 0.8116], ["O", 0.8864, 0.8638, 0.4516], ["O", 0.101, 0.8467, 0.5412], ["O", 0.9645, 0.3011, 0.9646], ["Al", 0.9439, 0.4742, 0.5881], ["La", 0.8129, 0.7372, 0.6242], ["O", 0.6973, 0.5602, 0.7902], ["La", 0.2699, 0.9514, 0.5094], ["La", 0.1663, 0.6898, 0.8023], ["O", 0.5796, 0.3028, 0.821], ["O", 0.3661, 0.3858, 0.4479], ["O", 0.9555, 0.5359, 0.9268]]}, "structure_after_r2scan": {"lattice_angstrom": [[11.106, 0.0, 0.0], [0.0, 11.106, 0.0], [0.0, 0.0, 32.111]], "sites_fractional": [["Si", 0.9891, 0.964, 0.4339], ["Ge", 0.2683, 0.2564, 0.4304], ["Si", 0.0228, 0.5108, 0.4281], ["Ge", 0.2326, 0.7263, 0.4268], ["Si", 0.5237, 0.0117, 0.4332], ["Ge", 0.7277, 0.2283, 0.4334], ["Si", 0.4799, 0.469, 0.4308], ["Ge", 0.7691, 0.7558, 0.4318], ["Si", 0.1231, 0.3656, 0.3885], ["Ge", 0.385, 0.1178, 0.3891], ["Si", 0.1186, 0.8688, 0.3866], ["Ge", 0.3842, 0.6174, 0.3875], ["Si", 0.619, 0.3647, 0.389], ["Ge", 0.8832, 0.1178, 0.3943], ["Si", 0.6256, 0.8724, 0.3902], ["Ge", 0.8812, 0.6189, 0.3872], ["Si", 0.9984, 0.2441, 0.3469], ["Ge", 0.2469, 0.9991, 0.3463], ["Si", 1.0, 0.7462, 0.3437], ["Ge", 0.246, 0.4969, 0.3454], ["Si", 0.5, 0.2464, 0.3445], ["Ge", 0.7498, 0.0005, 0.3471], ["Si", 0.5043, 0.75, 0.3461], ["Ge", 0.7434, 0.4961, 0.3465], ["Si", 0.1223, 0.125, 0.3026], ["Ge", 0.3778, 0.375, 0.3026], ["Si", 0.1223, 0.625, 0.3026], ["Ge", 0.3778, 0.875, 0.3026], ["Si", 0.6223, 0.125, 0.3026], ["Ge", 0.8778, 0.375, 0.3026], ["Si", 0.6223, 0.625, 0.3026], ["Ge", 0.8778, 0.875, 0.3026], ["Si", 0.0027, 0.0, 0.2594], ["Ge", 0.2472, 0.25, 0.2594], ["Si", 0.0027, 0.5, 0.2594], ["Ge", 0.2472, 0.75, 0.2594], ["Si", 0.5027, 0.0, 0.2594], ["Ge", 0.7472, 0.25, 0.2594], ["Si", 0.5027, 0.5, 0.2594], ["Ge", 0.7472, 0.75, 0.2594], ["Si", 0.1223, 0.375, 0.2162], ["Ge", 0.3778, 0.125, 0.2162], ["Si", 0.1223, 0.875, 0.2162], ["Ge", 0.3778, 0.625, 0.2162], ["Si", 0.6223, 0.375, 0.2162], ["Ge", 0.8778, 0.125, 0.2162], ["Si", 0.6223, 0.875, 0.2162], ["Ge", 0.8778, 0.625, 0.2162], ["Si", 0.0027, 0.25, 0.1729], ["Ge", 0.2472, 0.0, 0.1729], ["Si", 0.0027, 0.75, 0.1729], ["Ge", 0.2472, 0.5, 0.1729], ["Si", 0.5027, 0.25, 0.1729], ["Ge", 0.7472, 0.0, 0.1729], ["Si", 0.5027, 0.75, 0.1729], ["Ge", 0.7472, 0.5, 0.1729], ["Si", 0.1223, 0.125, 0.1297], ["Ge", 0.3778, 0.375, 0.1297], ["Si", 0.1223, 0.625, 0.1297], ["Ge", 0.3778, 0.875, 0.1297], ["Si", 0.6223, 0.125, 0.1297], ["Ge", 0.8778, 0.375, 0.1297], ["Si", 0.6223, 0.625, 0.1297], ["Ge", 0.8778, 0.875, 0.1297], ["Si", 0.9996, 0.0036, 0.0871], ["Ge", 0.2494, 0.2537, 0.0861], ["Si", 0.0019, 0.4991, 0.0878], ["Ge", 0.2476, 0.7539, 0.0847], ["Si", 0.5011, 0.0022, 0.0859], ["Ge", 0.7455, 0.2544, 0.0883], ["Si", 0.4939, 0.5046, 0.0863], ["Ge", 0.7461, 0.7536, 0.0866], ["Si", 0.1262, 0.3842, 0.0435], ["Ge", 0.3839, 0.1335, 0.0425], ["Si", 0.121, 0.8853, 0.0429], ["Ge", 0.3822, 0.6349, 0.0389], ["Si", 0.6108, 0.3713, 0.0467], ["Ge", 0.8818, 0.1385, 0.0456], ["Si", 0.6276, 0.885, 0.042], ["Ge", 0.8775, 0.6228, 0.0462], ["Si", 0.0246, 0.2417, 0.0038], ["Ge", 0.2353, 0.0325, 0.9999], ["Si", 0.0095, 0.7412, 0.0066], ["Ge", 0.221, 0.536, 0.9974], ["Si", 0.5193, 0.2417, 0.9977], ["Ge", 0.7372, 0.0397, 0.0009], ["Si", 0.5319, 0.7443, 0.999], ["Ge", 0.7212, 0.5136, 0.0079], ["O", 0.1915, 0.1003, 0.8691], ["O", 0.6173, 0.5655, 0.8754], ["O", 0.372, 0.6696, 0.832], ["La", 0.9607, 0.026, 0.5455], ["La", 0.2768, 0.9551, 0.7089], ["Al", 0.0234, 0.8095, 0.8749], ["La", 0.8243, 0.9416, 0.8131], ["O", 0.5176, 0.526, 0.4751], ["O", 0.8549, 0.6153, 0.7006], ["O", 0.2809, 0.625, 0.6358], ["La", 0.5149, 0.2591, 0.6848], ["Al", 0.925, 0.9187, 0.9369], ["O", 0.9892, 0.7991, 0.6492], ["Al", 0.2221, 0.977, 0.9022], ["O", 0.9982, 0.2442, 0.5151], ["O", 0.2433, 0.504, 0.7777], ["O", 0.6093, 0.1209, 0.6399], ["La", 0.6316, 0.5304, 0.5391], ["Al", 0.4826, 0.172, 0.8308], ["O", 0.7732, 0.0626, 0.5268], ["O", 0.0973, 0.1573, 0.7891], ["O", 0.8281, 0.5165, 0.6234], ["O", 0.4226, 0.4061, 0.7293], ["O", 0.8211, 0.3271, 0.8908], ["O", 0.1943, 0.9804, 0.638], ["La", 0.4001, 0.0426, 0.6123], ["O", 0.5922, 0.788, 0.8686], ["O", 0.8993, 0.4076, 0.8006], ["O", 0.462, 0.3162, 0.9601], ["O", 0.677, 0.7934, 0.7915], ["O", 0.4203, 0.8795, 0.6596], ["O", 0.5468, 0.0269, 0.8308], ["La", 0.9647, 0.7837, 0.7198], ["O", 0.7581, 0.3055, 0.4801], ["Al", 0.0012, 0.1181, 0.7456], ["Al", 0.8955, 0.3538, 0.5015], ["O", 0.1225, 0.1448, 0.9863], ["O", 0.4191, 0.5528, 0.5598], ["La", 0.4616, 0.7204, 0.6124], ["La", 0.3004, 0.5895, 0.7092], ["O", 0.1162, 0.6572, 0.9885], ["O", 0.0288, 0.3735, 0.6156], ["La", 0.958, 0.7096, 0.5157], ["La", 0.4405, 0.4822, 0.7996], ["O", 0.5466, 0.0422, 0.5613], ["Al", 0.8578, 0.5589, 0.8024], ["O", 0.028, 0.8626, 0.825], ["O", 0.1221, 0.6103, 0.4449], ["O", 0.3407, 0.888, 0.8819], ["La", 0.4162, 0.6516, 0.8974], ["La", 0.0929, 0.1564, 0.6364], ["Al", 0.6705, 0.6744, 0.8323], ["O", 0.8502, 0.8338, 0.5564], ["O", 0.9215, 0.7954, 0.971], ["O", 0.3132, 0.2472, 0.632], ["O", 0.4066, 0.439, 0.8771], ["La", 0.3073, 0.543, 0.505], ["O", 0.1068, 0.6745, 0.8805], ["O", 0.2311, 0.5095, 0.9424], ["O", 0.2397, 0.1934, 0.4793], ["La", 0.9388, 0.4317, 0.6882], ["La", 0.6938, 0.1862, 0.5787], ["O", 0.4679, 0.9466, 0.4731], ["O", 0.3437, 0.8642, 0.5705], ["La", 0.2401, 0.287, 0.7398], ["O", 0.6173, 0.1391, 0.9806], ["O", 0.2082, 0.3872, 0.5377], ["O", 0.648, 0.1495, 0.7283], ["La", 0.2919, 0.2947, 0.9055], ["O", 0.7478, 0.8431, 0.6853], ["La", 0.2434, 0.4269, 0.6104], ["O", 0.7429, 0.4535, 0.9567], ["La", 0.7691, 0.0525, 0.683], ["La", 0.6554, 0.6753, 0.7237], ["Al", 0.8785, 0.396, 0.9344], ["O", 0.2954, 0.024, 0.9488], ["O", 0.3685, 0.1397, 0.7144], ["O", 0.9596, 0.4678, 0.4703], ["O", 0.6204, 0.3915, 0.5996], ["O", 0.7078, 0.3881, 0.6881], ["O", 0.8352, 0.1445, 0.8136], ["La", 0.7758, 0.6629, 0.9167], ["La", 0.736, 0.2889, 0.7692], ["O", 0.4568, 0.6817, 0.75], ["La", 0.1538, 0.7886, 0.608], ["O", 0.1167, 0.3988, 0.8806], ["O", 0.9684, 0.6425, 0.7774], ["O", 0.1771, 0.754, 0.7299], ["O", 0.6219, 0.1125, 0.4483], ["Al", 0.2253, 0.088, 0.8144], ["O", 0.0642, 0.0024, 0.4737], ["O", 0.4701, 0.1799, 0.8868], ["O", 0.6335, 0.7156, 0.5689], ["O", 0.8261, 0.6493, 0.8477], ["O", 0.1166, 0.1077, 0.7078], ["O", 0.1727, 0.1198, 0.5583], ["O", 0.7398, 0.7051, 0.4828], ["O", 0.8855, 0.1073, 0.6146], ["O", 0.8078, 0.0119, 0.9523], ["La", 0.5177, 0.9722, 0.9043], ["O", 0.0765, 0.917, 0.9155], ["O", 0.9123, 0.2341, 0.7232], ["O", 0.1589, 0.4243, 0.6906], ["O", 0.2802, 0.9587, 0.7891], ["O", 0.8467, 0.4384, 0.5444], ["O", 0.276, 0.7537, 0.4785], ["O", 0.9129, 0.9851, 0.7462], ["Al", 0.1547, 0.243, 0.5236], ["O", 0.6334, 0.6403, 0.9862], ["La", 0.4585, 0.8497, 0.8037], ["La", 0.9794, 0.2686, 0.8446], ["Al", 0.6831, 0.4706, 0.642], ["La", 0.6505, 0.8996, 0.5243], ["O", 0.6086, 0.608, 0.6535], ["Al", 0.0989, 0.5355, 0.9075], ["La", 0.6075, 0.3558, 0.8935], ["O", 0.0214, 0.6078, 0.5746], ["O", 0.4878, 0.7976, 0.9552], ["O", 0.8725, 0.8467, 0.8918], ["O", 0.3378, 0.2045, 0.8105], ["O", 0.887, 0.8645, 0.4491], ["O", 0.097, 0.8463, 0.5404], ["O", 0.9599, 0.299, 0.9646], ["Al", 0.9402, 0.4751, 0.5869], ["La", 0.807, 0.7366, 0.6244], ["O", 0.6939, 0.5557, 0.79], ["La", 0.2676, 0.951, 0.5106], ["La", 0.1609, 0.6872, 0.8018], ["O", 0.5736, 0.2996, 0.8205], ["O", 0.3625, 0.3862, 0.4451], ["O", 0.9515, 0.5346, 0.9278]]}, "definitions": "The barrier for holes is the channel's valence edge less the insulator's, and that for electrons is the insulator's conduction edge less the channel's. By our own rule, the glass's valence edge passes over one filled level for every 20 anions, which in oxides usually puts it 0.2 to 0.7 eV under the highest, and with nitrogen can put it further. Its conduction edge passes over up to as many empty levels that are spread over fewer than ten atoms.", "run_times": ["r²SCAN and HSE06 on the channel's crystal in our DFT code (8 atoms): 40 s on 16 vCPUs (AMD EPYC).", "melt, quench and vibrations of the glass with PET-MAD, 6 runs (100 atoms): 1,392 to 1,941 s each on 4 vCPUs (AMD EPYC).", "r²SCAN relaxation of the glass in our DFT code, 6 runs (100 atoms): 110 to 1,092 s each on 16 vCPUs (AMD EPYC, Intel Xeon).", "levels of the glass in our DFT code, once with HSE06 and twice with dielectric-dependent PBE0, 6 runs (100 atoms): 223 to 820 s each on 16 vCPUs (AMD EPYC, Intel Xeon).", "melt and quench of the insulator on the channel with PET-MAD, 10 runs (219 atoms): 545 to 1,950 s each on 16 vCPUs (AMD EPYC, Intel Xeon).", "r²SCAN relaxation of the stack in our DFT code, 10 runs (219 atoms): 144 to 429 s each on 16 vCPUs (AMD EPYC, Intel Xeon)."]}